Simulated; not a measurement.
{"formula": "Y3SnSe2", "space_group": "C2/c", "property": "optical response and colour of a metal", "method": {"name": "r²SCAN+rVV10", "program": "dft", "known_error": "In our tests on 21 metals, its reflectance near 633 nm missed the measured one by 4 percentage points in the median, but by 19 to 28 in copper, TiN and AuAl₂, and in an earlier test by 38 in VN."}, "notes": ["The spectrum is that of independent particles, without local fields or spin–orbit coupling. The free electrons' damping isn't calculated, but taken as 0.1 eV. The transitions between bands are smeared by 0.1 eV, and their lifetimes, which would smooth peaks and dips, are left out.", "A reflectance is a flat surface's at normal incidence, and the colour is that of its mirror reflection in daylight. They and ε are means over polarisations. The film is free-standing and has that mean ε, and the sunlight is AM1.5G. The sphere is far smaller than the wavelength, and a value for a range is a mean over photon energy.", "The lowest plasmon is taken as the first energy at which ε₁ rises through zero with an ε₂ under 2, or under 5 if that zero is sharp. The strongest peak of energy loss can lie far higher. Over 8 eV ε₁ often grazes zero, so the plasmon can be many eV wide, and another zero could have counted. Its energy hasn't been tested against measurement."], "structure": {"cell": {"a": 7.246, "b": 12.54, "c": 7.246, "beta": 109.45}, "sites": [["Y", "4c", 0.25, 0.25, 0], ["Y", "8f", 0.2438, 0.0851, 0.498], ["Sn", "4e", 0, 0.5822, 0.25], ["Se", "4e", 0, 0.2509, 0.25], ["Se", "4e", 0, 0.9167, 0.25]], "relaxed_in": "r²SCAN+rVV10", "starting_structure": "a calculated one from the Alexandria database"}, "values": {"unscreened_plasma_energy_of_free_electrons_eV": 3.7, "polarisation_of_plasmon_and_onset": "none, as they are those of the mean ε", "lowest_plasmon_eV": 15.07, "interband_onset_eV": null, "reflectance_percent": {"450 nm": 36, "550 nm": 35, "633 nm": 34, "650 nm": 34}, "permittivity_at_633_nm": {"ε1": 5.9, "ε2": 8.9}, "interband_ε2": {"0.5 eV": 15, "0.75 eV": 6.8, "1 eV": 5.1, "1.25 eV": 5.2, "1.5 eV": 7.9, "2 eV": 8.8, "3 eV": 8.8, "5 eV": 6.6}, "colour_CIELAB": {"L*": 66, "a*": -1, "b*": -1, "C*": 2}, "sunlight_absorbed_by_an_opaque_piece_percent": 60, "daylight_through_a_10_nm_film_percent": 42, "width_of_hyperbolic_range_eV": 0.0, "absorption_of_a_small_sphere_in_water_um2_per_um3": {"400 to 700 nm": 16, "700 to 1350 nm": 12}, "mean_interband_ε2_from_800_to_2500_nm": 6.9}, "ground_state": {"method": "r²SCAN+rVV10", "program": "dft", "energy_above_hull_meV_per_atom": 0, "magnetic_order": "none"}, "notes_on_the_results": {"notes": ["The mean ε₁ first rises through zero at 1.14 eV, but with an ε₂ of 5.6 that is too damped to count as a plasmon. The lowest zero that is sharp, or has little loss, is the plasmon at 15.07 eV.", "Up to 8 eV, the mean ε₂ of the transitions between bands has a local peak of 9.9 at 2.5 eV. It is already over 1 at 0.3 eV, the lowest energy that is looked at, so no onset is given. A clear window, in which it stays under 1 just above the plasmon, is looked for only where the plasmon lies under 5 eV.", "Between 0.5 and 5 eV, a small sphere of it in water absorbs with its most prominent peak at 1.05 eV, where its cross-section for each volume is 19 μm² per μm³ and ε is −2.5 + 4.4i for the polarisation that absorbs most. By 5 eV that cross-section has risen further, to 46. The sphere's plasmon needs ε₁ near −3.5 and a small ε₂.", "From 6.49 eV to 6.84 eV, ε₁ is negative for one polarisation and positive for another, and that is the widest of several such stretches. But to count as hyperbolic it has to be larger in size than ε₂ in both, and no such range is 0.05 eV wide. Within that stretch it comes nearest at 6.69 eV, where ε is −0.29 + 6.7i at 26° from c and 0.29 + 6.3i along b."]}, "run_times": {"this_property": ["r²SCAN+rVV10 single point with independent-particle optics (12 atoms, 6×6×6 k-mesh, 197 bands, k·p interpolation between the k-points): 77 s on 16 vCPUs (AMD EPYC)."]}}